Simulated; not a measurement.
{"formula": "AgBiP2Se6", "space_group": "R-3", "property": "the band gap in LAK, TASK, mTASK or HLE17, semilocal stand-ins for a hybrid", "method": {"name": "a meta-GGA made for gaps, starting from the crystal as relaxed in r²SCAN+rVV10", "program": "VASP 6.6.1", "settings": {"functional": "LAK"}, "run_in": "LAK", "in_general": "Each meta-GGA is self-consistent on the ground state's structure and magnetic order, without spin–orbit coupling. Against measured gaps, our mean signed errors for s–p semiconductors and for insulators over 4.5 eV were: TASK +0.1 and −0.5 eV, mTASK +0.4 and +0.5, LAK −0.2 and −2.4, HLE17 −0.3 and −1.7, and r²SCAN −0.6 and −2.5. All were low for oxides with empty d shells, and TASK averaged −0.7 in oxides and fluorides. VASP gives the levels, and our own scripts find the band edges. Any check in GPAW calls Libxc through a wrapper of our own for LAK and HLE17, and makes some of its PAW files afresh."}, "structure": {"cell": {"a": 6.665, "c": 40.044}, "sites": [["Ag", "6c", 0, 0, 0.0932], ["Bi", "6c", 0, 0, 0.4125], ["P", "6c", 0, 0, 0.2223], ["P", "6c", 0, 0, 0.2789], ["Se", "18f", 0.0009, 0.3746, 0.6274], ["Se", "18f", 0.0113, 0.6475, 0.8716]], "relaxed_in": "r²SCAN+rVV10", "starting_structure": "a measured one from the Crystallography Open Database"}, "values": {"band_gap_in_LAK_in_eV": 1.95, "excess_of_the_least_direct_gap_over_the_band_gap_in_LAK_in_eV": 0.03}, "notes_on_the_results": {"notes": ["Band gap in LAK, by VASP, on the structure that r²SCAN+rVV10 gave: 1.95 eV, indirect, from a point near k = (0.03, 0.13, 0) to Γ. At their nearest, the two edges' k-points lie 0.17 Å⁻¹ apart. The least direct gap is 1.97 eV, at Γ. Here k is in the reciprocal axes of the conventional cell.", "Band gap in r²SCAN+rVV10 itself, by our DFT code in the ground state: 1.64 eV, indirect, from a point near k = (0.03, 0.13, 0) to Γ."]}, "run_times": {"this_calculation": ["VASP, LAK ground state and band-edge search (20 atoms, 25 k-points): 15 min on 16 vCPUs (Intel Xeon)."]}}